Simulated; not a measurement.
{"material": "amorphous Si₆₀Al₃₄Na₆ oxide", "family": "silicate glasses and oxynitrides", "design": {"base": "Si", "second": "Na", "second_percent": 6, "third": "Al", "third_percent": 34, "fourth": null, "fourth_percent": 0, "nitrogen": 0}, "nominal_atomic_percent": {"Al": 12.41, "Na": 2.19, "O": 63.5, "Si": 21.9}, "method": "One cell of this glass, which learned potentials quenched from the melt and DFT then relaxed. One cell's values scatter about the glass's. Springs kept the hot anions from pairing. So fast a quench leaves more disorder than a real glass has, and the composition may really crystallise or unmix. VASP then calculated the cells in r²SCAN+rVV10 at one k-point, without spin. A cell counts as relaxed if no force is over 0.15 eV/Å. A learned potential proposes how the ions follow a strain or a field, and directions in which it slides are pinned. That can leave one cell's modulus a fifth too high. The moduli are Voigt's averages, an upper bound. Neighbours are counted within 1.32 times the cation's usual distance to its three nearest anions, and their means are over the cations. The mean bond length averages each kind of bond's median. The formation energy is from the elements' crystals and molecules, whose runs had their own cutoff and k-meshes, with no correction. The electrons' responses are plain r²SCAN's. The spectrum is of independent electrons on a finer mesh, with the empty bands raised by HSE06's shift. Tauc's line is fitted where α is 30,000 to 200,000 per cm, and no gap is given where it ends well below the cells' lowest transitions. The index is at 633 nm, from ε∞ in a finite field, with that spectrum's dispersion.", "check_against_measurements": {"summary": "Against measurements on dense films and bulk glasses of oxides and oxynitrides, this method's mean error, and its root-mean-square error in a change, were: density 1% low and 5% (45 cases); Young's modulus 18% low and 21% (29 cases); index 1% high and 3% (34 cases); dielectric constant κ 3% low and 37% (76 cases); Tauc gap 13% low and 23% (31 cases, and 1 with no value). Over amorphous materials of all sorts, they were 1% high and 2% for 50 bond lengths, and 1% high and 13% for 53 coordination numbers. No formation energy or thermal conductivity was compared.", "properties": {"density": {"bar": "met", "least_change_taken_as_resolved": "12%"}, "Young's modulus": {"bar": "missed, with an error in a change of 21% (23% among films), against a bar of 11% and 64% for predicting no change", "least_change_taken_as_resolved": "26%"}, "refractive index": {"bar": "missed, with an error in a change of 4.1% among films, against a bar of 3.5% and 19% for predicting no change", "least_change_taken_as_resolved": "7%"}, "dielectric constant κ": {"bar": "missed, with an error in a change of 37% (45% among films), against a bar of 15% and 90% for predicting no change", "least_change_taken_as_resolved": "57%"}, "Tauc gap": {"bar": "missed, with an error in a change of 23%, against a bar of 9% and 39% for predicting no change", "least_change_taken_as_resolved": "26%"}, "mean bond length": {"bar": "missed, with an error in a change of 2.7% among films, against a bar of 2% and 22% for predicting no change", "least_change_taken_as_resolved": "4%"}, "mean coordination number": {"bar": "missed, with an error in a change of 13% (15% among films), against a bar of 10% and 69% for predicting no change", "least_change_taken_as_resolved": "17%"}}}, "atoms_in_the_cell": {"Al": 12, "Na": 2, "O": 61, "Si": 21}, "density_g_per_cm3": 2.503, "youngs_modulus_gpa": 75.514, "mean_coordination": 4.229, "mean_bond_length_angstrom": 1.756, "formation_energy_ev_per_atom": -3.001, "static_dielectric_constant": 5.286, "refractive_index": 1.527, "tauc_gap_ev": 6.486, "bulk_modulus_gpa": 39.831, "shear_modulus_gpa": 31.889, "electronic_dielectric_constant": 2.303, "hse06_gap_between_levels_at_gamma_ev": 5.452, "failures": [], "structure_from_the_learned_potential": {"cubic_cell_side_angstrom": 10.899, "positions_angstrom": {"Al": [[7.057, 0.286, 4.002], [0.399, 6.89, 6.263], [6.258, 3.145, 3.756], [3.112, 10.42, 0.958], [5.604, 10.612, 10.547], [6.533, 5.399, 6.093], [9.9, 0.093, 2.919], [0.045, 7.955, 3.19], [10.125, 2.196, 0.37], [0.061, 4.834, 0.171], [4.417, 8.186, 1.643], [7.557, 1.483, 1.255]], "Na": [[9.336, 5.94, 8.549], [4.968, 5.259, 2.207]], "O": [[1.413, 5.179, 1.186], [2.132, 1.814, 8.936], [4.307, 0.287, 9.583], [5.886, 1.113, 0.843], [3.412, 9.491, 2.522], [10.64, 0.771, 1.352], [4.566, 5.769, 6.818], [7.835, 5.437, 1.753], [4.62, 2.651, 8.635], [5.455, 7.684, 8.513], [8.136, 7.916, 9.255], [7.484, 2.972, 2.332], [10.028, 5.687, 6.015], [10.559, 0.027, 4.481], [4.066, 6.252, 4.304], [7.392, 6.319, 7.436], [0.051, 8.308, 5.023], [6.258, 4.637, 4.492], [7.178, 9.256, 7.365], [0.667, 5.234, 9.368], [7.854, 10.125, 5.033], [7.005, 1.912, 4.811], [3.145, 0.141, 4.579], [3.585, 6.786, 1.078], [7.223, 10.104, 10.412], [9.664, 6.931, 2.731], [3.33, 1.211, 1.238], [8.198, 0.458, 2.611], [9.228, 3.024, 6.017], [2.943, 6.719, 8.642], [5.502, 10.825, 3.413], [5.085, 5.224, 9.339], [0.301, 3.078, 10.215], [0.553, 3.85, 4.894], [9.826, 9.616, 10.592], [8.553, 1.773, 10.831], [2.786, 4.118, 9.725], [9.714, 6.089, 0.147], [6.889, 3.703, 6.843], [3.627, 0.606, 7.118], [1.212, 3.709, 7.482], [1.39, 7.373, 10.611], [4.766, 3.402, 0.334], [8.082, 8.041, 0.928], [1.495, 7.508, 2.424], [1.999, 6.381, 5.903], [9.897, 3.68, 1.38], [4.566, 9.436, 0.421], [9.703, 9.944, 6.81], [0.448, 7.368, 7.955], [5.608, 7.63, 2.749], [4.88, 2.751, 2.797], [6.421, 7.046, 5.306], [4.509, 8.801, 4.827], [1.555, 10.058, 0.327], [10.546, 9.46, 2.247], [9.137, 4.359, 3.826], [1.402, 10.147, 6.35], [7.819, 0.991, 7.042], [1.666, 1.771, 5.825], [3.079, 4.029, 5.563]], "Si": [[2.477, 0.418, 6.008], [4.625, 2.125, 1.35], [1.376, 6.717, 9.117], [10.855, 9.887, 5.675], [1.961, 6.684, 1.123], [1.498, 3.383, 9.064], [8.635, 4.157, 2.332], [7.033, 7.771, 8.027], [3.647, 1.327, 8.573], [8.116, 10.321, 6.602], [7.712, 2.461, 6.298], [5.259, 7.421, 4.323], [8.847, 6.684, 1.377], [1.652, 3.353, 5.958], [4.362, 3.831, 9.716], [3.366, 5.633, 5.62], [9.933, 4.276, 5.229], [0.045, 10.089, 0.748], [4.486, 6.392, 8.373], [8.316, 8.942, 10.495], [4.174, 10.053, 3.873]]}}, "structure_relaxed_by_dft": {"cubic_cell_side_angstrom": 10.869, "positions_angstrom": {"Al": [[7.055, 0.27, 3.985], [0.393, 6.876, 6.25], [6.227, 3.124, 3.759], [3.117, 10.39, 0.918], [5.588, 10.587, 10.51], [6.516, 5.379, 6.074], [9.882, 0.088, 2.899], [0.044, 7.926, 3.193], [10.092, 2.185, 0.351], [0.045, 4.812, 0.18], [4.416, 8.154, 1.633], [7.528, 1.468, 1.235]], "Na": [[9.309, 5.915, 8.529], [4.958, 5.24, 2.236]], "O": [[1.404, 5.142, 1.194], [2.116, 1.835, 8.888], [4.258, 0.288, 9.583], [5.854, 1.111, 0.839], [3.405, 9.463, 2.496], [10.615, 0.762, 1.333], [4.552, 5.758, 6.8], [7.784, 5.423, 1.75], [4.615, 2.65, 8.619], [5.435, 7.678, 8.493], [8.116, 7.881, 9.236], [7.436, 2.949, 2.319], [9.991, 5.676, 5.998], [10.543, 0.03, 4.462], [4.06, 6.25, 4.288], [7.362, 6.285, 7.428], [0.053, 8.285, 5.017], [6.234, 4.627, 4.473], [7.164, 9.227, 7.35], [0.662, 5.218, 9.343], [7.854, 10.083, 5.019], [7.002, 1.896, 4.795], [3.148, 0.163, 4.551], [3.585, 6.747, 1.081], [7.21, 10.092, 10.372], [9.619, 6.914, 2.749], [3.298, 1.209, 1.236], [8.183, 0.451, 2.589], [9.212, 3.008, 6.008], [2.926, 6.711, 8.614], [5.503, 10.793, 3.387], [5.074, 5.221, 9.323], [0.291, 3.076, 10.181], [0.554, 3.85, 4.857], [9.807, 9.572, 10.55], [8.519, 1.769, 10.778], [2.777, 4.121, 9.706], [9.683, 6.081, 0.163], [6.862, 3.69, 6.821], [3.641, 0.611, 7.094], [1.207, 3.739, 7.442], [1.384, 7.346, 10.601], [4.753, 3.407, 0.354], [8.045, 8.034, 0.94], [1.497, 7.47, 2.442], [1.988, 6.36, 5.887], [9.848, 3.664, 1.37], [4.573, 9.394, 0.408], [9.694, 9.92, 6.808], [0.432, 7.359, 7.941], [5.615, 7.615, 2.738], [4.842, 2.735, 2.814], [6.425, 7.031, 5.297], [4.501, 8.786, 4.812], [1.563, 10.012, 0.299], [10.524, 9.422, 2.233], [9.094, 4.327, 3.816], [1.422, 10.112, 6.332], [7.807, 0.982, 7.034], [1.654, 1.768, 5.82], [3.084, 4.015, 5.531]], "Si": [[2.486, 0.423, 5.986], [4.592, 2.121, 1.36], [1.365, 6.707, 9.099], [10.839, 9.862, 5.664], [1.961, 6.644, 1.138], [1.48, 3.409, 9.028], [8.584, 4.136, 2.323], [7.013, 7.744, 8.008], [3.628, 1.333, 8.55], [8.108, 10.286, 6.591], [7.693, 2.446, 6.285], [5.265, 7.412, 4.312], [8.804, 6.673, 1.39], [1.65, 3.351, 5.927], [4.351, 3.829, 9.704], [3.36, 5.621, 5.599], [9.903, 4.263, 5.212], [0.058, 10.048, 0.732], [4.471, 6.384, 8.354], [8.292, 8.919, 10.466], [4.166, 10.032, 3.846]]}}, "run_times": ["melt and quench on the learned potential PET-MAD-S 1.6 (with VASP's single points, to correct its pressure), 6 runs (96 to 103 atoms): 2,847 to 5,364 s each on 4 vCPUs (AMD EPYC, Intel Xeon).", "r²SCAN+rVV10 relaxation in VASP, 6 runs (96 to 103 atoms): 408 to 858 s each on 16 vCPUs (AMD EPYC, Intel Xeon).", "r²SCAN response to a field in VASP, 4 runs (96 to 99 atoms): 804 to 1,658 s each on 16 vCPUs (AMD EPYC, Intel Xeon).", "r²SCAN+rVV10 force constants in VASP, 4 runs (96 to 99 atoms): 653 to 2,491 s each on 16 vCPUs (AMD EPYC, Intel Xeon).", "r²SCAN+rVV10 elastic constants in VASP, 6 runs (96 to 103 atoms): 1,781 to 2,456 s each on 16 vCPUs (AMD EPYC).", "HSE06 levels in VASP, 4 runs (96 to 99 atoms): 117 to 252 s each on 16 vCPUs (AMD EPYC, Intel Xeon).", "r²SCAN optical spectrum in VASP, 4 runs (96 to 99 atoms): 445 to 656 s each on 16 vCPUs (AMD EPYC, Intel Xeon).", "r²SCAN response to a field in VASP (again, by damped steps, as the Born charges had missed their sum rule), 2 runs (96 atoms): 698 to 1,659 s each on 16 vCPUs (Intel Xeon)."]}